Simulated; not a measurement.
{"material": "amorphous Ti₀.₉Zr₀.₁O₂ on GaP", "family": "amorphous insulators on silicon, germanium and other cubic channels", "design": {"channel": "GaP", "host": "Ti", "guest": "Zr", "share": 0.1, "nitrogen": 0}, "what": "one periodic stack of amorphous Ti₀.₉Zr₀.₁O₂ and GaP(001), with two interfaces", "formula": "Ga48Ti36Zr4O92P40", "method": "A stack is periodic, with two abrupt interfaces on GaP(001), and has no native oxide, interlayer, hydrogen or fixed charge. Both of the channel's faces end in Ga. The insulator has just enough extra anions to take the electrons of the faces' cut bonds. The insulator was melted and quenched between the faces by the learned potential PET-MAD, with every mass set to 25 u, under restraints that keep the channel whole, its back bonds free of anions, the anions apart and the film unpolarised. Then r²SCAN relaxed it for up to about eight steps at one k-point, with the channel's inner planes held, and lined up the two sides by the potentials at their atoms. The insulator's edges are medians over 6 cells of the glass alone, which PET-MAD quenched and r²SCAN relaxed. They are from PBE0 with 1/ε∞ of exact exchange, in one snapshot of PET-MAD's zero-point and 300 K vibrations. The channel's edges are HSE06's at r²SCAN's lattice, with the valence edge raised as spin–orbit coupling raises r²SCAN's. The code is our DFT code, but for the channel's lattice and spin–orbit shift and the glass's ε∞, which are VASP's.", "check_against_measurements": {"summary": "This method failed its check, against internal photoemission from one group on 12 channels and photoemission from seven groups on silicon. Between channels, a change in the insulator's conduction edge over the channel's valence edge was 0.68 eV off (root mean square), where 0.5 was allowed and predicting no change gives 0.70. A change of insulator was 0.69 eV off for electrons, against 0.64, and 0.87 for holes, against 0.92. Without silica, both were about twice as far off as predicting no change. Against internal photoemission, the conduction edges of insulators other than silica lay 0.5 eV too low on silicon, on average, and 0.5 eV too high on germanium. Barriers for holes were 0.7 eV too high on average, and Al₂O₃'s and HfO₂'s on silicon 0.9 to 2.3 eV too high. Nine of the alloy channels weren't compared, SiGe among them. The channel's gap, which the barrier for electrons subtracts, is unchecked, as are the density, the permittivity and the bonds.", "properties": {}}, "caveats": ["The potential feels no long-range field, and it sets where the ions near the interface end up, and so the interface's dipole. Melting eight pairs again in r²SCAN moved their mean barriers by up to 0.7 eV, and the standard errors leave that out.", "A stack has a gap if r²SCAN gives it over 0.3 eV at its one k-point. The others are averaged in, and the mean is unsound if they are the majority.", "By our own rule, a cell is partly crystallised if its cations' strongest Bragg peak is over half a perfect crystal's. Glassy ones have 0.15 to 0.4 of it, and some lie between.", "The hybrid's gaps of these glasses can miss those of real films by about 2 eV either way. Silica's is 9.9 eV against a measured 8.9 (Afanas'ev and Stesmans, 2000)."], "this_stack": {"electron_barrier_ev": 0.033, "hole_barrier_ev": 2.566, "r2scan_gap_at_one_k_point_ev": 1.462}, "mean_of_all_stacks": {"electron_barrier_ev": 0.185, "hole_barrier_ev": 2.413, "percent_with_a_gap": 100.0}, "partly_crystallised": false, "strongest_bragg_peak_of_the_cations": 0.271, "mean_atom_of_the_channel_faces": {"bonds_to_insulator_anions": 2.062, "bonds_to_insulator_cations": 0.125, "bonds_along_the_face": 0.0, "share_with_under_four_bonds": 0.0}, "largest_force_left_ev_angstrom": 0.17, "quench_ps": 14.1, "structure_from_learned_potential": {"lattice_angstrom": [[10.9, 0.0, 0.0], [0.0, 10.9, 0.0], [0.0, 0.0, 29.387]], "sites_fractional": [["Ga", 0.985, 0.975, 0.4643], ["Ga", 0.2621, 0.2604, 0.4607], ["Ga", 0.959, 0.467, 0.4675], ["Ga", 0.2629, 0.7487, 0.4685], ["Ga", 0.514, 0.032, 0.4618], ["Ga", 0.7412, 0.2602, 0.4577], ["Ga", 0.4807, 0.4886, 0.465], ["Ga", 0.7659, 0.736, 0.4648], ["P", 0.1177, 0.377, 0.4209], ["P", 0.3712, 0.1256, 0.4133], ["P", 0.13, 0.8704, 0.4209], ["P", 0.3665, 0.6194, 0.4178], ["P", 0.6189, 0.387, 0.414], ["P", 0.8747, 0.1217, 0.4196], ["P", 0.6229, 0.8703, 0.4231], ["P", 0.8784, 0.616, 0.4159], ["Ga", 0.9998, 0.2469, 0.3726], ["Ga", 0.2463, 0.9969, 0.3708], ["Ga", 0.0025, 0.7491, 0.372], ["Ga", 0.243, 0.4978, 0.3715], ["Ga", 0.4998, 0.2526, 0.37], ["Ga", 0.7475, 0.9949, 0.3732], ["Ga", 0.4976, 0.7491, 0.3737], ["Ga", 0.7489, 0.5023, 0.3692], ["P", 0.125, 0.125, 0.3245], ["P", 0.375, 0.375, 0.3245], ["P", 0.125, 0.625, 0.3245], ["P", 0.375, 0.875, 0.3245], ["P", 0.625, 0.125, 0.3245], ["P", 0.875, 0.375, 0.3245], ["P", 0.625, 0.625, 0.3245], ["P", 0.875, 0.875, 0.3245], ["Ga", 0.0, 0.0, 0.2782], ["Ga", 0.25, 0.25, 0.2782], ["Ga", 0.0, 0.5, 0.2782], ["Ga", 0.25, 0.75, 0.2782], ["Ga", 0.5, 0.0, 0.2782], ["Ga", 0.75, 0.25, 0.2782], ["Ga", 0.5, 0.5, 0.2782], ["Ga", 0.75, 0.75, 0.2782], ["P", 0.125, 0.375, 0.2318], ["P", 0.375, 0.125, 0.2318], ["P", 0.125, 0.875, 0.2318], ["P", 0.375, 0.625, 0.2318], ["P", 0.625, 0.375, 0.2318], ["P", 0.875, 0.125, 0.2318], ["P", 0.625, 0.875, 0.2318], ["P", 0.875, 0.625, 0.2318], ["Ga", 0.0, 0.25, 0.1855], ["Ga", 0.25, 0.0, 0.1855], ["Ga", 0.0, 0.75, 0.1855], ["Ga", 0.25, 0.5, 0.1855], ["Ga", 0.5, 0.25, 0.1855], ["Ga", 0.75, 0.0, 0.1855], ["Ga", 0.5, 0.75, 0.1855], ["Ga", 0.75, 0.5, 0.1855], ["P", 0.125, 0.125, 0.1391], ["P", 0.375, 0.375, 0.1391], ["P", 0.125, 0.625, 0.1391], ["P", 0.375, 0.875, 0.1391], ["P", 0.625, 0.125, 0.1391], ["P", 0.875, 0.375, 0.1391], ["P", 0.625, 0.625, 0.1391], ["P", 0.875, 0.875, 0.1391], ["Ga", 0.0008, 0.0018, 0.0913], ["Ga", 0.2491, 0.2472, 0.0927], ["Ga", 0.0011, 0.5005, 0.0925], ["Ga", 0.2523, 0.7466, 0.0922], ["Ga", 0.5057, 0.9962, 0.0901], ["Ga", 0.7497, 0.2485, 0.0927], ["Ga", 0.4985, 0.5034, 0.0926], ["Ga", 0.7458, 0.7532, 0.0928], ["P", 0.1229, 0.3707, 0.0464], ["P", 0.3755, 0.1262, 0.0451], ["P", 0.1279, 0.8714, 0.0453], ["P", 0.3768, 0.6262, 0.0443], ["P", 0.6262, 0.3781, 0.0482], ["P", 0.8694, 0.1232, 0.0441], ["P", 0.6226, 0.8648, 0.0426], ["P", 0.8712, 0.6261, 0.0484], ["Ga", 0.9743, 0.2719, 0.0015], ["Ga", 0.274, 0.9777, 0.0013], ["Ga", 0.9773, 0.7636, 0.0034], ["Ga", 0.2667, 0.4807, 0.0031], ["Ga", 0.4904, 0.2702, 0.0033], ["Ga", 0.7612, 0.9769, 0.998], ["Ga", 0.5023, 0.7281, 0.9882], ["Ga", 0.7323, 0.5185, 0.0014], ["O", 0.4957, 0.4503, 0.6653], ["O", 0.4206, 0.9942, 0.6132], ["O", 0.7797, 0.285, 0.712], ["O", 0.88, 0.9393, 0.6023], ["Ti", 0.0596, 0.5557, 0.7478], ["O", 0.3079, 0.7908, 0.6602], ["Ti", 0.8105, 0.9362, 0.5424], ["O", 0.1768, 0.6844, 0.5165], ["O", 0.4838, 0.1836, 0.6803], ["O", 0.4789, 0.4954, 0.8927], ["Ti", 0.894, 0.8603, 0.7588], ["O", 0.7595, 0.7831, 0.7844], ["O", 0.227, 0.9426, 0.5611], ["O", 0.1084, 0.1145, 0.61], ["O", 0.4062, 0.3476, 0.7495], ["O", 0.1724, 0.5468, 0.9585], ["O", 0.7346, 0.1621, 0.6315], ["O", 0.0024, 0.2287, 0.9415], ["O", 0.2389, 0.3331, 0.6661], ["Ti", 0.7311, 0.2164, 0.567], ["O", 0.0789, 0.7834, 0.6014], ["O", 0.4391, 0.9394, 0.7022], ["O", 0.9808, 0.5402, 0.5237], ["O", 0.0028, 0.329, 0.6621], ["O", 0.5391, 0.9188, 0.7892], ["O", 0.1174, 0.5661, 0.6889], ["O", 0.5735, 0.6882, 0.8573], ["O", 0.9287, 0.0978, 0.6758], ["Ti", 0.3722, 0.974, 0.8199], ["O", 0.5118, 0.199, 0.8631], ["Ti", 0.1262, 0.436, 0.6379], ["O", 0.2751, 0.8858, 0.7754], ["Ti", 0.2697, 0.4868, 0.8156], ["O", 0.8551, 0.3943, 0.978], ["O", 0.2514, 0.2436, 0.9157], ["Ti", 0.7633, 0.163, 0.7516], ["O", 0.5739, 0.1415, 0.5765], ["O", 0.3975, 0.3473, 0.4878], ["O", 0.7334, 0.4413, 0.9027], ["O", 0.7963, 0.2108, 0.891], ["O", 0.8594, 0.8716, 0.6972], ["Ti", 0.0749, 0.1665, 0.6807], ["O", 0.6648, 0.6008, 0.5966], ["O", 0.759, 0.4448, 0.6429], ["O", 0.9412, 0.6803, 0.7476], ["O", 0.8417, 0.2443, 0.8021], ["O", 0.384, 0.8405, 0.4952], ["Ti", 0.1574, 0.719, 0.6542], ["O", 0.0057, 0.9879, 0.5283], ["Ti", 0.8326, 0.3009, 0.6537], ["Ti", 0.6264, 0.5509, 0.6634], ["Ti", 0.4796, 0.8327, 0.6436], ["O", 0.5115, 0.5917, 0.5129], ["O", 0.6673, 0.8573, 0.5408], ["Ti", 0.3581, 0.8907, 0.9135], ["O", 0.6908, 0.5614, 0.7214], ["O", 0.8642, 0.8632, 0.4858], ["Ti", 0.9379, 0.8385, 0.9073], ["O", 0.3828, 0.3819, 0.9758], ["Ti", 0.6412, 0.5114, 0.859], ["O", 0.3116, 0.798, 0.8564], ["Ti", 0.7998, 0.5912, 0.7656], ["Ti", 0.0906, 0.628, 0.5632], ["Ti", 0.4827, 0.278, 0.8033], ["Ti", 0.8711, 0.1034, 0.8428], ["Zr", 0.4111, 0.3206, 0.9054], ["O", 0.9903, 0.6978, 0.9454], ["O", 0.555, 0.7053, 0.6673], ["Ti", 0.4089, 0.6426, 0.8718], ["O", 0.7884, 0.0958, 0.5304], ["Ti", 0.2593, 0.9108, 0.7117], ["O", 0.9897, 0.4628, 0.8925], ["Ti", 0.547, 0.0857, 0.6334], ["Ti", 0.4023, 0.3284, 0.6898], ["Ti", 0.6449, 0.1299, 0.9024], ["Zr", 0.1281, 0.1254, 0.8997], ["Ti", 0.0068, 0.3013, 0.7885], ["O", 0.687, 0.0382, 0.7139], ["O", 0.0445, 0.2091, 0.7424], ["O", 0.2006, 0.5822, 0.6097], ["O", 0.4863, 0.9438, 0.8776], ["O", 0.395, 0.5851, 0.8091], ["O", 0.3432, 0.3427, 0.8364], ["O", 0.6028, 0.1741, 0.4802], ["O", 0.6096, 0.179, 0.7733], ["O", 0.399, 0.1035, 0.781], ["O", 0.1782, 0.1978, 0.5097], ["O", 0.9686, 0.0009, 0.8834], ["Ti", 0.4889, 0.2418, 0.5311], ["O", 0.6325, 0.6264, 0.9728], ["O", 0.1394, 0.4162, 0.7797], ["O", 0.859, 0.3164, 0.5842], ["O", 0.7685, 0.5651, 0.8239], ["O", 0.4075, 0.7233, 0.9291], ["O", 0.6354, 0.9353, 0.6392], ["O", 0.5899, 0.3974, 0.8179], ["O", 0.2558, 0.0278, 0.8576], ["O", 0.5463, 0.2309, 0.9451], ["O", 0.4672, 0.7819, 0.5824], ["O", 0.9227, 0.457, 0.7618], ["Zr", 0.6568, 0.8472, 0.8389], ["O", 0.7502, 0.6411, 0.518], ["Ti", 0.5996, 0.6883, 0.5492], ["O", 0.4112, 0.8993, 0.9755], ["Ti", 0.1996, 0.2237, 0.5686], ["O", 0.0369, 0.2037, 0.842], ["O", 0.8019, 0.8024, 0.8811], ["O", 0.1998, 0.0574, 0.6967], ["O", 0.891, 0.8885, 0.9712], ["O", 0.3619, 0.2518, 0.5738], ["Ti", 0.3863, 0.9224, 0.549], ["Ti", 0.8752, 0.3581, 0.9164], ["Ti", 0.1589, 0.7875, 0.8185], ["O", 0.1296, 0.3705, 0.5809], ["O", 0.2374, 0.5557, 0.8719], ["O", 0.8376, 0.3672, 0.4916], ["O", 0.0351, 0.87, 0.7932], ["O", 0.0702, 0.7506, 0.8723], ["O", 0.9617, 0.559, 0.6062], ["O", 0.2121, 0.9849, 0.9413], ["Ti", 0.5303, 0.032, 0.7432], ["O", 0.7154, 0.0261, 0.8538], ["O", 0.115, 0.8205, 0.7006], ["Zr", 0.8243, 0.5008, 0.568], ["O", 0.4311, 0.0646, 0.5172], ["Ti", 0.0724, 0.9599, 0.5823], ["O", 0.682, 0.0295, 0.9469], ["Ti", 0.7997, 0.981, 0.6586], ["Ti", 0.0909, 0.5887, 0.9099], ["O", 0.1613, 0.6417, 0.7883], ["O", 0.856, 0.0226, 0.7822], ["O", 0.627, 0.3404, 0.5448]]}, "structure_after_r2scan": {"lattice_angstrom": [[10.9, 0.0, 0.0], [0.0, 10.9, 0.0], [0.0, 0.0, 29.387]], "sites_fractional": [["Ga", 0.9905, 0.9766, 0.4645], ["Ga", 0.2682, 0.2603, 0.4615], ["Ga", 0.9652, 0.4756, 0.4669], ["Ga", 0.2681, 0.7501, 0.4681], ["Ga", 0.5174, 0.0311, 0.462], ["Ga", 0.747, 0.2638, 0.4603], ["Ga", 0.4832, 0.4872, 0.4652], ["Ga", 0.7681, 0.7387, 0.4629], ["P", 0.1221, 0.3777, 0.4219], ["P", 0.3752, 0.1261, 0.4136], ["P", 0.1338, 0.8714, 0.4207], ["P", 0.3698, 0.6188, 0.4178], ["P", 0.6238, 0.3876, 0.4152], ["P", 0.8778, 0.124, 0.4209], ["P", 0.6255, 0.8715, 0.4228], ["P", 0.8817, 0.6181, 0.4145], ["Ga", 0.0015, 0.2486, 0.3729], ["Ga", 0.2489, 0.9988, 0.3707], ["Ga", 0.0053, 0.7514, 0.3715], ["Ga", 0.2446, 0.4985, 0.3714], ["Ga", 0.5025, 0.2543, 0.3703], ["Ga", 0.75, 0.9976, 0.3733], ["Ga", 0.4991, 0.7497, 0.3733], ["Ga", 0.7506, 0.503, 0.3689], ["P", 0.125, 0.125, 0.3245], ["P", 0.375, 0.375, 0.3245], ["P", 0.125, 0.625, 0.3245], ["P", 0.375, 0.875, 0.3245], ["P", 0.625, 0.125, 0.3245], ["P", 0.875, 0.375, 0.3245], ["P", 0.625, 0.625, 0.3245], ["P", 0.875, 0.875, 0.3245], ["Ga", 0.0, 0.0, 0.2782], ["Ga", 0.25, 0.25, 0.2782], ["Ga", 0.0, 0.5, 0.2782], ["Ga", 0.25, 0.75, 0.2782], ["Ga", 0.5, 0.0, 0.2782], ["Ga", 0.75, 0.25, 0.2782], ["Ga", 0.5, 0.5, 0.2782], ["Ga", 0.75, 0.75, 0.2782], ["P", 0.125, 0.375, 0.2318], ["P", 0.375, 0.125, 0.2318], ["P", 0.125, 0.875, 0.2318], ["P", 0.375, 0.625, 0.2318], ["P", 0.625, 0.375, 0.2318], ["P", 0.875, 0.125, 0.2318], ["P", 0.625, 0.875, 0.2318], ["P", 0.875, 0.625, 0.2318], ["Ga", 0.0, 0.25, 0.1855], ["Ga", 0.25, 0.0, 0.1855], ["Ga", 0.0, 0.75, 0.1855], ["Ga", 0.25, 0.5, 0.1855], ["Ga", 0.5, 0.25, 0.1855], ["Ga", 0.75, 0.0, 0.1855], ["Ga", 0.5, 0.75, 0.1855], ["Ga", 0.75, 0.5, 0.1855], ["P", 0.125, 0.125, 0.1391], ["P", 0.375, 0.375, 0.1391], ["P", 0.125, 0.625, 0.1391], ["P", 0.375, 0.875, 0.1391], ["P", 0.625, 0.125, 0.1391], ["P", 0.875, 0.375, 0.1391], ["P", 0.625, 0.625, 0.1391], ["P", 0.875, 0.875, 0.1391], ["Ga", 0.0006, 0.0016, 0.0916], ["Ga", 0.2484, 0.2489, 0.0931], ["Ga", 0.002, 0.5002, 0.0928], ["Ga", 0.2526, 0.7473, 0.0921], ["Ga", 0.5043, 0.9965, 0.09], ["Ga", 0.7501, 0.248, 0.0928], ["Ga", 0.4996, 0.5017, 0.0926], ["Ga", 0.7468, 0.7521, 0.0927], ["P", 0.1235, 0.372, 0.0457], ["P", 0.3753, 0.13, 0.0455], ["P", 0.1266, 0.8721, 0.045], ["P", 0.3796, 0.6266, 0.0444], ["P", 0.6271, 0.3762, 0.0475], ["P", 0.8711, 0.1241, 0.0438], ["P", 0.6247, 0.865, 0.0419], ["P", 0.8734, 0.6255, 0.0482], ["Ga", 0.974, 0.2737, 0.0006], ["Ga", 0.2683, 0.9857, 0.0022], ["Ga", 0.9766, 0.7649, 0.0029], ["Ga", 0.2695, 0.4815, 0.003], ["Ga", 0.4904, 0.2701, 0.0017], ["Ga", 0.7648, 0.9786, 0.9977], ["Ga", 0.5132, 0.7233, 0.9895], ["Ga", 0.7372, 0.5147, 0.0016], ["O", 0.5035, 0.4375, 0.6615], ["O", 0.4313, 0.9891, 0.6135], ["O", 0.7886, 0.2827, 0.7115], ["O", 0.8899, 0.938, 0.602], ["Ti", 0.0695, 0.5582, 0.7474], ["O", 0.3216, 0.7867, 0.6604], ["Ti", 0.8195, 0.9306, 0.5418], ["O", 0.1855, 0.684, 0.5169], ["O", 0.4882, 0.1751, 0.6817], ["O", 0.4873, 0.5057, 0.8909], ["Ti", 0.9074, 0.8657, 0.7566], ["O", 0.7665, 0.7839, 0.7763], ["O", 0.2366, 0.932, 0.5627], ["O", 0.1195, 0.1098, 0.6091], ["O", 0.4092, 0.3475, 0.7459], ["O", 0.1757, 0.5502, 0.9585], ["O", 0.7439, 0.1528, 0.6324], ["O", 0.0036, 0.2309, 0.9407], ["O", 0.2383, 0.3176, 0.6646], ["Ti", 0.7396, 0.2068, 0.5677], ["O", 0.0833, 0.7779, 0.603], ["O", 0.4534, 0.9324, 0.703], ["O", 0.9826, 0.5503, 0.5237], ["O", 0.0107, 0.3303, 0.6624], ["O", 0.5435, 0.9262, 0.7928], ["O", 0.1322, 0.5638, 0.689], ["O", 0.5814, 0.6996, 0.8564], ["O", 0.9421, 0.1061, 0.674], ["Ti", 0.375, 0.9869, 0.8217], ["O", 0.5159, 0.2137, 0.8598], ["Ti", 0.1241, 0.4383, 0.6331], ["O", 0.2856, 0.889, 0.7761], ["Ti", 0.2748, 0.5027, 0.8167], ["O", 0.8549, 0.3933, 0.9759], ["O", 0.254, 0.2543, 0.9119], ["Ti", 0.7685, 0.162, 0.7514], ["O", 0.5807, 0.1418, 0.5784], ["O", 0.4042, 0.345, 0.4889], ["O", 0.7391, 0.4415, 0.8978], ["O", 0.7926, 0.2074, 0.8901], ["O", 0.8805, 0.8785, 0.6954], ["Ti", 0.0944, 0.1739, 0.6814], ["O", 0.6796, 0.5876, 0.5935], ["O", 0.767, 0.4312, 0.6398], ["O", 0.9508, 0.6811, 0.7459], ["O", 0.8491, 0.244, 0.8006], ["O", 0.3902, 0.8421, 0.4943], ["Ti", 0.1718, 0.7154, 0.655], ["O", 0.0159, 0.9832, 0.5286], ["Ti", 0.8457, 0.2903, 0.6539], ["Ti", 0.636, 0.5364, 0.6599], ["Ti", 0.494, 0.8262, 0.6436], ["O", 0.5115, 0.5871, 0.514], ["O", 0.6778, 0.852, 0.5413], ["Ti", 0.3658, 0.9019, 0.9187], ["O", 0.7036, 0.5543, 0.7175], ["O", 0.8712, 0.8616, 0.4851], ["Ti", 0.9474, 0.8443, 0.9067], ["O", 0.3868, 0.3866, 0.9743], ["Ti", 0.6463, 0.5176, 0.8561], ["O", 0.3266, 0.8145, 0.8585], ["Ti", 0.809, 0.5907, 0.7621], ["Ti", 0.0991, 0.6308, 0.5635], ["Ti", 0.4874, 0.2877, 0.801], ["Ti", 0.8682, 0.1103, 0.8454], ["Zr", 0.4145, 0.3301, 0.9039], ["O", 0.9923, 0.6998, 0.945], ["O", 0.5674, 0.6933, 0.6631], ["Ti", 0.4187, 0.6564, 0.8725], ["O", 0.794, 0.0899, 0.529], ["Ti", 0.2731, 0.9092, 0.7122], ["O", 0.994, 0.4659, 0.8927], ["Ti", 0.5555, 0.0802, 0.6348], ["Ti", 0.4029, 0.3207, 0.687], ["Ti", 0.6269, 0.1134, 0.9009], ["Zr", 0.1309, 0.1332, 0.8983], ["Ti", 0.0146, 0.3046, 0.7884], ["O", 0.6935, 0.0362, 0.7146], ["O", 0.0613, 0.2121, 0.7426], ["O", 0.2109, 0.5821, 0.6089], ["O", 0.4821, 0.9834, 0.8857], ["O", 0.4002, 0.6009, 0.8094], ["O", 0.3512, 0.3575, 0.8343], ["O", 0.6078, 0.1735, 0.4809], ["O", 0.615, 0.1834, 0.7724], ["O", 0.4039, 0.1084, 0.7796], ["O", 0.1887, 0.1894, 0.5099], ["O", 0.9718, 0.0069, 0.8829], ["Ti", 0.4988, 0.239, 0.5312], ["O", 0.6388, 0.6207, 0.972], ["O", 0.1453, 0.4232, 0.7816], ["O", 0.8724, 0.3018, 0.5833], ["O", 0.7713, 0.5795, 0.8208], ["O", 0.4241, 0.7334, 0.9308], ["O", 0.6472, 0.9304, 0.6399], ["O", 0.594, 0.411, 0.813], ["O", 0.2455, 0.0405, 0.8518], ["O", 0.5391, 0.2257, 0.9431], ["O", 0.479, 0.7793, 0.5819], ["O", 0.931, 0.4583, 0.7608], ["Zr", 0.6798, 0.8415, 0.8321], ["O", 0.7503, 0.6373, 0.5138], ["Ti", 0.6091, 0.68, 0.548], ["O", 0.4087, 0.9083, 0.9792], ["Ti", 0.2108, 0.2182, 0.5685], ["O", 0.0372, 0.2142, 0.8429], ["O", 0.8178, 0.802, 0.8773], ["O", 0.2128, 0.0547, 0.696], ["O", 0.8943, 0.8913, 0.9702], ["O", 0.3723, 0.2482, 0.5743], ["Ti", 0.3961, 0.917, 0.5494], ["Ti", 0.878, 0.3571, 0.9145], ["Ti", 0.1702, 0.796, 0.8194], ["O", 0.1433, 0.3673, 0.578], ["O", 0.2459, 0.5683, 0.8732], ["O", 0.8454, 0.3753, 0.4936], ["O", 0.0453, 0.8712, 0.7931], ["O", 0.083, 0.76, 0.8741], ["O", 0.981, 0.532, 0.6059], ["O", 0.2158, 0.9928, 0.9402], ["Ti", 0.5363, 0.0342, 0.7441], ["O", 0.7157, 0.0217, 0.8533], ["O", 0.1301, 0.8176, 0.7015], ["Zr", 0.8325, 0.4827, 0.5642], ["O", 0.4408, 0.0627, 0.5186], ["Ti", 0.0817, 0.9567, 0.5828], ["O", 0.6815, 0.0306, 0.9477], ["Ti", 0.8131, 0.9852, 0.6573], ["Ti", 0.0944, 0.5933, 0.9104], ["O", 0.1667, 0.6497, 0.7887], ["O", 0.8589, 0.0186, 0.7827], ["O", 0.6437, 0.3359, 0.5448]]}, "definitions": "The barrier for holes is the channel's valence edge less the insulator's, and that for electrons is the insulator's conduction edge less the channel's. By our own rule, the glass's valence edge passes over one filled level for every 20 anions, which in oxides usually puts it 0.2 to 0.7 eV under the highest, and with nitrogen can put it further. Its conduction edge passes over up to as many empty levels that are spread over fewer than ten atoms.", "run_times": ["r²SCAN and HSE06 on the channel's crystal in our DFT code (8 atoms): 15 s on 16 vCPUs (AMD EPYC).", "melt, quench and vibrations of the glass with PET-MAD, 6 runs (102 atoms): 1,871 to 3,181 s each on 4 vCPUs (AMD EPYC).", "r²SCAN relaxation of the glass in our DFT code, 6 runs (102 atoms): 281 to 571 s each on 16 vCPUs (AMD EPYC, Intel Xeon).", "levels of the glass in our DFT code, once with HSE06 and twice with dielectric-dependent PBE0, 6 runs (102 atoms): 290 to 470 s each on 16 vCPUs (AMD EPYC, Intel Xeon).", "melt and quench of the insulator on the channel with PET-MAD, 10 runs (220 atoms): 668 to 1,738 s each on 16 vCPUs (AMD EPYC, Intel Xeon).", "r²SCAN relaxation of the stack in our DFT code, 10 runs (220 atoms): 208 to 366 s each on 16 vCPUs (Intel Xeon)."]}